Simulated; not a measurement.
{"material": "amorphous SiO₂/largely crystalline HfO₂ with an oxide layer of 75% Pa and 25% V", "family": "dipole layers between amorphous silica and largely crystalline hafnia", "design": {"dopant": "V", "codopant": "Pa", "share": 75}, "added_cations_1e14_per_cm2": {"Pa": 5.44, "V": 1.81}, "method": "Learned potentials made this structure. NEP89 quenched the two films, and PET-MAD relaxed them, and then, with every mass set to 25 u, melted the middle of the stack at 5000 K, held it at 3200 K for 4.5 ps, cooled it to 1400 K in 9 ps and then to 100 K, and relaxed it. r²SCAN at 500 eV (PAW, Γ point, dipole correction) then relaxed it for up to 12 steps, towards 0.12 eV/Å. Atoms tagged 0 stayed where the potentials put them, and those tagged 2 moved as one body. The undoped stacks' and crystalline oxides' values were calculated beforehand in the DFT code, with the same PAW files. A threshold shift is the vacuum step of a blank, which is the same stack with a layer of HfO₂, less this stack's.", "check_against_measurements": "This method missed its check: for six elements, differences between mean shifts were 0.32 V off, where 0.25 was allowed and predicting no change gives 0.44. That supports a large change's direction, and not its size. The other quantities are unchecked. No measured shift was compared for Pa. No measured shift was compared for V.", "limits": "There is no silicon channel, gate metal or fixed charge, and the layer was put at the interface by hand. The potentials have no explicit long-range electrostatics. PET-MAD's energies favour large dipoles more than r²SCAN's do, so it probably exaggerates differences between layers. The slab's free faces can set its gap. The melt's height is fixed by an assumed volume for each oxide, which the added thickness mostly repeats.", "note": "This is one small glass. Its step scatters from glass to glass by 0.6 to 1.2 V, depending on the layer, so only the mean of many is a prediction. A state's shares are as the DFT code divides it among the atoms, and another division would give other shares.", "zero_of_the_shifts": "The blank only adds HfO₂ to HfO₂, which should shift nothing, yet its vacuum step lies 0.26 ± 0.05 V from that of the stack with no layer, for an unknown cause. So the zero of these shifts is unsure by about that much, and those from the blank were mostly more negative than the measured ones.", "threshold_shift_of_all_cells_V": {"mean": -0.267, "standard_error": 0.06, "cells": 127, "mean_from_the_stack_with_no_layer": -0.001}, "r2SCAN": {"vacuum_step_hafnia_less_silica_eV": -1.994, "slab_gap_eV": 2.071, "highest_filled_state_shares": {"O": 0.95, "Si": 0.03, "Hf": 0.0, "Pa": 0.02, "V": 0.0}, "lowest_empty_state_shares": {"O": 0.23, "Si": 0.0, "Hf": 0.03, "Pa": 0.04, "V": 0.71}, "threshold_shift_V": 1.226, "largest_force_left_eV_per_angstrom": 0.086, "dopants": {"Pa": {"effective_coordination_number": 5.81, "oxygen_bond_angstrom": 2.193, "share_of_its_oxygens_on_Si": 0.31, "share_of_its_oxygens_on_Hf": 0.5}, "V": {"effective_coordination_number": 4.26, "oxygen_bond_angstrom": 1.753, "share_of_its_oxygens_on_Si": 0.0, "share_of_its_oxygens_on_Hf": 0.6}}, "Si_O_Si_bridges": 44, "oxygens_on_one_Si": 9, "O_O_bonds": 0}, "structure_from_the_learned_potentials": {"cell_angstrom": [10.5, 10.5, 30.0], "elements": "O Si Si O O Si Si O O Si O O O O O O Si Si O O O O O Si O O O O O Si O O Si Si Si O O O O O Si O Si O O Si O Si O O O O O O Si Si Si O Si O Si O O O O O Si Si Si O O O O O Hf O O O O O Hf O Hf O Hf O O O O Hf O O O O O Hf O Hf Hf O Hf O O Hf Hf O O O O Hf O O Hf O O Hf Hf O Hf Hf O Hf Hf O O O Hf O O O O Hf O Hf O O Hf Hf O O O O O O O O O Pa O O O V O Pa O Pa O Pa O Pa O O O O V O O O Pa O O O", "tags": "1000100101101101111100110000111110100111001011001001100111001011001001112222122121212212112222211222212112121122122112121111112121122112221111111111111111111111111111111111", "positions_angstrom": [[2.608, 2.576, 12.871], [0.858, 0.258, 6.635], [0.683, 7.931, 6.287], [0.767, 7.976, 7.917], [4.263, 0.975, 14.338], [5.648, 7.048, 6.542], [1.409, 3.101, 6.7], [6.806, 5.02, 12.324], [6.904, 7.275, 5.489], [3.298, 1.469, 11.911], [2.911, 10.402, 12.315], [8.52, 2.298, 8.162], [4.824, 1.89, 11.816], [6.08, 10.201, 12.035], [2.857, 6.079, 8.007], [8.097, 7.198, 16.488], [2.874, 6.358, 12.185], [6.311, 1.307, 11.762], [10.198, 7.442, 10.611], [2.008, 9.017, 10.189], [10.346, 3.455, 6.442], [1.143, 9.414, 5.753], [4.853, 2.656, 16.401], [9.768, 8.916, 11.082], [4.306, 6.373, 5.886], [8.108, 4.556, 6.941], [7.948, 8.412, 7.574], [8.141, 2.042, 5.689], [0.376, 9.407, 12.179], [7.744, 2.649, 9.566], [9.577, 5.285, 11.619], [0.67, 5.428, 9.383], [5.908, 6.278, 12.768], [8.178, 8.204, 5.953], [6.719, 8.961, 11.212], [1.36, 10.481, 8.158], [1.685, 6.778, 5.759], [2.717, 1.578, 10.376], [6.472, 9.184, 9.613], [2.55, 7.919, 12.678], [8.206, 0.493, 6.243], [6.148, 6.028, 7.69], [3.787, 1.669, 15.728], [6.993, 0.261, 7.338], [1.868, 5.204, 12.717], [1.945, 9.185, 11.802], [1.627, 2.932, 8.287], [8.802, 3.104, 6.766], [10.01, 9.715, 9.694], [5.395, 8.51, 7.271], [6.852, 3.969, 9.192], [8.75, 3.009, 10.766], [2.753, 6.593, 10.594], [9.749, 0.4, 6.757], [2.838, 5.842, 6.413], [2.017, 2.931, 9.854], [9.824, 5.939, 10.164], [8.286, 9.021, 11.612], [6.639, 9.308, 8.006], [1.596, 1.596, 6.067], [1.415, 3.637, 12.599], [2.412, 4.269, 6.127], [6.12, 7.583, 11.784], [6.834, 1.465, 10.208], [9.667, 7.594, 5.764], [8.064, 9.692, 5.248], [2.301, 5.595, 9.43], [0.899, 9.18, 9.008], [7.376, 5.182, 8.258], [8.534, 5.926, 9.166], [6.67, 4.919, 16.574], [3.021, 4.207, 9.878], [4.58, 6.607, 22.941], [4.25, 8.356, 24.752], [3.101, 10.107, 24.326], [7.059, 4.857, 24.705], [8.497, 4.811, 20.71], [9.503, 8.36, 24.749], [7.102, 10.11, 22.746], [3.198, 4.706, 20.91], [0.438, 1.357, 23.219], [5.797, 9.888, 19.261], [5.694, 4.856, 23.227], [0.197, 6.874, 15.637], [3.104, 3.107, 24.323], [1.807, 4.862, 24.702], [0.638, 4.884, 21.084], [7.107, 6.601, 22.744], [3.837, 6.73, 19.951], [9.901, 1.404, 19.306], [4.578, 3.107, 22.932], [4.576, 10.11, 22.941], [9.829, 6.611, 22.936], [1.805, 1.357, 24.692], [9.502, 4.862, 24.752], [2.083, 10.312, 20.648], [5.975, 4.89, 21.062], [8.358, 6.607, 24.329], [5.692, 1.359, 23.23], [9.5, 1.353, 24.747], [8.356, 3.108, 24.334], [1.983, 9.585, 15.317], [1.852, 3.111, 22.739], [2.124, 3.034, 20.618], [4.64, 4.909, 19.402], [7.108, 3.108, 22.747], [3.579, 8.98, 20.543], [9.828, 3.111, 22.943], [0.655, 1.402, 21.092], [0.367, 3.013, 15.898], [9.822, 10.107, 22.931], [7.061, 8.357, 24.697], [9.947, 4.767, 19.234], [1.852, 10.104, 22.738], [1.856, 6.607, 22.739], [7.32, 3.125, 20.589], [7.472, 6.65, 20.588], [4.247, 1.362, 24.751], [7.357, 10.082, 20.586], [3.104, 6.606, 24.327], [0.258, 3.317, 13.713], [1.659, 10.431, 17.181], [2.009, 6.417, 20.684], [4.312, 8.278, 17.931], [8.705, 10.065, 18.983], [6.703, 1.182, 17.693], [0.443, 4.861, 23.224], [8.633, 3.061, 18.829], [1.809, 8.359, 24.696], [0.634, 10.271, 19.21], [0.857, 8.248, 20.886], [8.356, 10.106, 24.328], [7.058, 1.361, 24.706], [9.991, 8.503, 19.274], [6.068, 8.262, 21.101], [4.249, 4.853, 24.746], [0.442, 8.361, 23.221], [5.69, 8.358, 23.227], [9.098, 6.671, 19.102], [2.864, 0.348, 18.784], [3.814, 0.275, 16.666], [8.466, 1.383, 20.783], [8.571, 8.4, 20.858], [3.554, 3.125, 19.021], [8.82, 2.68, 15.514], [4.335, 5.924, 12.626], [6.158, 6.732, 19.007], [3.912, 9.344, 14.744], [0.69, 3.088, 19.163], [6.082, 3.406, 18.951], [9.701, 4.718, 17.059], [9.242, 6.066, 15.92], [4.053, 5.64, 17.529], [5.829, 6.892, 16.422], [1.09, 8.449, 17.675], [2.092, 6.472, 16.813], [1.644, 4.59, 16.133], [4.78, 1.343, 18.9], [3.58, 7.255, 15.404], [8.535, 3.832, 12.736], [2.169, 1.955, 15.809], [7.256, 2.055, 12.84], [3.269, 1.405, 20.978], [5.966, 1.441, 20.924], [4.784, 8.265, 19.54], [5.698, 8.898, 15.634], [1.227, 5.964, 18.846], [0.116, 1.337, 17.191], [7.165, 2.936, 16.829], [8.752, 5.322, 14.489], [6.133, 6.606, 14.326], [0.943, 3.265, 11.063]]}, "structure_after_r2SCAN": {"cell_angstrom": [10.5, 10.5, 30.0], "elements": "O Si Si O O Si Si O O Si O O O O O O Si Si O O O O O Si O O O O O Si O O Si Si Si O O O O O Si O Si O O Si O Si O O O O O O Si Si Si O Si O Si O O O O O Si Si Si O O O O O Hf O O O O O Hf O Hf O Hf O O O O Hf O O O O O Hf O Hf Hf O Hf O O Hf Hf O O O O Hf O O Hf O O Hf Hf O Hf Hf O Hf Hf O O O Hf O O O O Hf O Hf O O Hf Hf O O O O O O O O O Pa O O O V O Pa O Pa O Pa O Pa O O O O V O O O Pa O O O", "tags": "1000100101101101111100110000111110100111001011001001100111001011001001112222122121212212112222211222212112121122122112121111112121122112221111111111111111111111111111111111", "positions_angstrom": [[2.564, 2.941, 12.781], [0.858, 0.258, 6.635], [0.683, 7.931, 6.287], [0.767, 7.976, 7.917], [3.956, 1.338, 13.856], [5.648, 7.048, 6.542], [1.409, 3.101, 6.7], [6.666, 4.97, 12.285], [6.904, 7.275, 5.489], [3.275, 1.629, 12.092], [2.789, 10.502, 12.342], [8.52, 2.298, 8.162], [4.757, 2.01, 11.599], [5.896, 10.21, 11.962], [2.857, 6.079, 8.007], [7.966, 7.525, 16.124], [2.803, 6.49, 12.086], [6.182, 1.313, 11.632], [10.08, 7.425, 10.773], [1.977, 9.061, 10.202], [10.346, 3.455, 6.442], [1.143, 9.414, 5.753], [4.713, 3.085, 15.791], [9.681, 8.943, 11.086], [4.306, 6.373, 5.886], [8.108, 4.556, 6.941], [7.948, 8.412, 7.574], [8.141, 2.042, 5.689], [0.286, 9.493, 12.162], [7.712, 2.618, 9.539], [9.445, 5.18, 11.54], [0.64, 5.532, 9.393], [5.799, 6.269, 12.654], [8.178, 8.204, 5.953], [6.638, 8.985, 11.183], [1.36, 10.481, 8.158], [1.685, 6.778, 5.759], [2.592, 1.624, 10.526], [6.434, 9.188, 9.595], [2.528, 8.039, 12.619], [8.206, 0.493, 6.243], [6.148, 6.028, 7.69], [3.603, 2.04, 15.299], [6.993, 0.261, 7.338], [1.668, 5.439, 12.559], [1.852, 9.299, 11.785], [1.627, 2.932, 8.287], [8.802, 3.104, 6.766], [9.969, 9.646, 9.659], [5.395, 8.51, 7.271], [6.852, 3.969, 9.192], [8.679, 2.891, 10.79], [2.779, 6.696, 10.5], [9.749, 0.4, 6.757], [2.838, 5.842, 6.413], [1.981, 2.941, 9.864], [9.771, 5.963, 10.17], [8.193, 9.135, 11.605], [6.639, 9.308, 8.006], [1.596, 1.596, 6.067], [1.292, 3.857, 12.429], [2.412, 4.269, 6.127], [6.073, 7.565, 11.688], [6.769, 1.421, 10.105], [9.667, 7.594, 5.764], [8.064, 9.692, 5.248], [2.273, 5.631, 9.419], [0.899, 9.18, 9.008], [7.376, 5.182, 8.258], [8.511, 5.97, 9.141], [6.665, 5.197, 16.45], [2.96, 4.245, 9.91], [4.402, 6.877, 22.501], [4.072, 8.626, 24.312], [2.923, 10.376, 23.886], [6.88, 5.127, 24.266], [8.326, 5.062, 20.289], [9.325, 8.629, 24.31], [6.923, 10.38, 22.307], [3.009, 4.964, 20.482], [0.259, 1.627, 22.78], [5.602, 10.171, 18.915], [5.516, 5.126, 22.788], [0.09, 7.128, 15.23], [2.926, 3.376, 23.884], [1.628, 5.132, 24.262], [0.475, 5.154, 20.639], [6.929, 6.871, 22.305], [3.691, 6.964, 19.52], [9.688, 1.672, 18.878], [4.399, 3.377, 22.493], [4.398, 10.379, 22.502], [9.65, 6.88, 22.497], [1.627, 1.627, 24.252], [9.324, 5.132, 24.313], [1.878, 10.539, 20.204], [5.803, 5.154, 20.609], [8.179, 6.877, 23.89], [5.514, 1.629, 22.791], [9.322, 1.622, 24.308], [8.177, 3.378, 23.895], [1.895, 9.749, 15.055], [1.674, 3.381, 22.3], [1.913, 3.305, 20.167], [4.431, 5.106, 18.976], [6.929, 3.377, 22.308], [3.372, 9.187, 20.208], [9.65, 3.381, 22.504], [0.479, 1.676, 20.645], [0.175, 3.321, 15.636], [9.644, 10.377, 22.491], [6.883, 8.626, 24.258], [9.776, 5.048, 18.819], [1.674, 10.374, 22.299], [1.678, 6.876, 22.3], [7.132, 3.395, 20.173], [7.323, 6.913, 20.174], [4.068, 1.631, 24.312], [7.195, 10.354, 20.176], [2.926, 6.876, 23.888], [0.157, 3.506, 13.555], [1.465, 10.716, 16.777], [1.854, 6.703, 20.254], [4.177, 8.579, 17.567], [8.516, 10.346, 18.564], [6.385, 1.461, 17.236], [0.265, 5.131, 22.785], [8.416, 3.32, 18.385], [1.63, 8.629, 24.257], [0.446, 10.566, 18.767], [0.673, 8.535, 20.445], [8.177, 10.376, 23.888], [6.88, 1.631, 24.267], [9.812, 8.779, 18.83], [5.885, 8.512, 20.678], [4.07, 5.122, 24.307], [0.263, 8.63, 22.782], [5.512, 8.628, 22.788], [8.94, 6.937, 18.713], [2.74, 0.417, 18.338], [3.778, 0.656, 16.213], [8.284, 1.66, 20.373], [8.39, 8.679, 20.442], [3.314, 3.366, 18.578], [8.626, 3.048, 15.065], [4.217, 5.948, 12.565], [6.032, 7.052, 18.586], [3.837, 9.597, 14.464], [0.493, 3.351, 18.687], [5.834, 3.573, 18.569], [9.586, 5.006, 16.679], [9.102, 6.372, 15.561], [3.95, 5.907, 17.144], [5.712, 7.152, 16.202], [0.864, 8.693, 17.304], [1.934, 6.767, 16.414], [1.521, 4.878, 15.828], [4.559, 1.56, 18.575], [3.55, 7.547, 15.176], [8.396, 3.78, 12.694], [1.99, 2.224, 15.564], [7.107, 2.024, 12.752], [3.088, 1.648, 20.467], [5.778, 1.703, 20.53], [4.6, 8.51, 19.19], [5.615, 9.151, 15.238], [1.082, 6.239, 18.431], [-0.126, 1.566, 16.776], [6.917, 3.201, 16.45], [8.618, 5.631, 14.169], [6.017, 6.671, 14.201], [0.814, 3.367, 10.954]]}, "run_times": ["melt and quench of 2 cells with the learned potential PET-MAD, 64 runs (172 atoms): 1,989 to 6,439 s each on 4 vCPUs (AMD EPYC, Intel Xeon).", "r²SCAN relaxation, 128 runs (172 atoms): 423 to 2,079 s each on 16 vCPUs (AMD EPYC, Intel Xeon).", "HSE06 single point, 4 runs (172 atoms): 623 to 1,666 s each on 16 vCPUs (AMD EPYC, Intel Xeon)."]}